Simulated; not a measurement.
{"series": "A molecule parts over two of the surface's atoms (the etchant: F₂; the proton's relay: none; the surface: bare InAs(110); the atoms to which its halves are drawn: In and As; the earlier steps' gas: F₂)", "what_changes": "the number of earlier steps on that atom", "about": "These values are gathered from the members' own records, and the series may have further members that aren't given here. A pair of members is compared in the methods that have both. The methods disagree on it if two put it in opposite orders, each by more than any stated margin, and it's otherwise too close to tell if one is within that margin. Signs are counted likewise. A percentage is null where the mean size is within the margin. Agreement between methods doesn't show that they're right.", "quantities": [{"quantity": "the adsorption energy, in eV", "methods_and_checks": ["Plane-wave PAW DFT on slabs in the DFT code, with no zero-point terms. A learned potential proposed the structures, r²SCAN+rVV10 converged them, and any other method is a single point on those. This sort of step hasn't been checked against measurements. Where 17 saddles from the same search were set against experiments, mostly for small molecules on silicon and metals, r²SCAN+rVV10's energy from the gas was off by 0.38 eV on average (70% of their mean size), and too low in 16. RPBE has no dispersion term, so can put a state that dispersion binds, as it does a large adsorbed molecule, far too high. The methods' agreement is therefore also counted without it."], "members": [{"member": "1", "note": "Its own record lists a doubt. Its path starts with one bond already parted, for which no saddle was located. On its path the gas has already split at other atoms by the path's start, at -5.74 eV in r²SCAN+rVV10, and the way on to the named cation is uphill. In its path's product the new halogen lies nearer to a second cation, In53.", "r²SCAN+rVV10": -0.23, "HSE06-D3(BJ)": -0.01, "rev-vdW-DF2": -0.21, "RPBE": -0.01}, {"member": "2", "note": "Its own record lists a doubt.", "r²SCAN+rVV10": -0.2, "HSE06-D3(BJ)": -0.05, "rev-vdW-DF2": -0.17, "RPBE": 0.03}], "agreement": {"margin": 0.03, "all methods but RPBE": {"on_each_member's_sign": {"agree": 1, "disagree": 0, "too_close_to_tell": 1}, "on_each_pair's_order": {"agree": 0, "disagree": 1}}, "all methods": {"on_each_member's_sign": {"agree": 0, "disagree": 0, "too_close_to_tell": 2}, "on_each_pair's_order": {"agree": 0, "disagree": 1}}, "HSE06-D3(BJ) against r²SCAN+rVV10": {"on_each_member's_sign": {"agree": 1, "disagree": 0, "too_close_to_tell": 1}, "on_each_pair's_order": {"agree": 0, "disagree": 0, "too_close_to_tell": 1}, "mean_difference": 0.185, "mean_absolute_difference_as_percent_of_the_mean_size": 86.0, "mean_absolute_difference_in_changes_between_members_as_percent_of_their_mean_size": null}, "rev-vdW-DF2 against r²SCAN+rVV10": {"on_each_member's_sign": {"agree": 2, "disagree": 0}, "on_each_pair's_order": {"agree": 0, "disagree": 0, "too_close_to_tell": 1}, "mean_difference": 0.025, "mean_absolute_difference_as_percent_of_the_mean_size": 11.6, "mean_absolute_difference_in_changes_between_members_as_percent_of_their_mean_size": null}, "RPBE against r²SCAN+rVV10": {"on_each_member's_sign": {"agree": 0, "disagree": 0, "too_close_to_tell": 2}, "on_each_pair's_order": {"agree": 0, "disagree": 0, "too_close_to_tell": 1}, "mean_difference": 0.225, "mean_absolute_difference_as_percent_of_the_mean_size": 104.7, "mean_absolute_difference_in_changes_between_members_as_percent_of_their_mean_size": null}}}, {"quantity": "the reaction energy, in eV", "methods_and_checks": ["Plane-wave PAW DFT on slabs in the DFT code, with no zero-point terms. A learned potential proposed the structures, r²SCAN+rVV10 converged them, and any other method is a single point on those. This sort of step hasn't been checked against measurements. Where 17 saddles from the same search were set against experiments, mostly for small molecules on silicon and metals, r²SCAN+rVV10's energy from the gas was off by 0.38 eV on average (70% of their mean size), and too low in 16. RPBE has no dispersion term, so can put a state that dispersion binds, as it does a large adsorbed molecule, far too high. The methods' agreement is therefore also counted without it."], "members": [{"member": "1", "note": "Its own record lists a doubt. On its path the gas has already split at other atoms by the path's start, at -5.74 eV in r²SCAN+rVV10, and the way on to the named cation is uphill. In its path's product the new halogen lies nearer to a second cation, In53. Its path ends as *InF–F + F (on 1 As), where F63 is shared with In53.", "r²SCAN+rVV10": -5.62, "HSE06-D3(BJ)": -5.4, "rev-vdW-DF2": -5.36, "RPBE": -4.91, "ωB97M-V": -5.6}, {"member": "2", "note": "Its own record lists a doubt. Its path ends as *InF₂–F + F (on 1 As and 1 In).", "r²SCAN+rVV10": -5.48, "HSE06-D3(BJ)": -5.13, "rev-vdW-DF2": -5.14, "RPBE": -4.5}], "agreement": {"margin": 0.03, "all methods but RPBE": {"on_each_member's_sign": {"agree": 2, "disagree": 0}, "on_each_pair's_order": {"agree": 1, "disagree": 0}}, "all methods": {"on_each_member's_sign": {"agree": 2, "disagree": 0}, "on_each_pair's_order": {"agree": 1, "disagree": 0}}, "HSE06-D3(BJ) against r²SCAN+rVV10": {"on_each_member's_sign": {"agree": 2, "disagree": 0}, "on_each_pair's_order": {"agree": 1, "disagree": 0}, "mean_difference": 0.285, "mean_absolute_difference_as_percent_of_the_mean_size": 5.1, "mean_absolute_difference_in_changes_between_members_as_percent_of_their_mean_size": 92.9}, "rev-vdW-DF2 against r²SCAN+rVV10": {"on_each_member's_sign": {"agree": 2, "disagree": 0}, "on_each_pair's_order": {"agree": 1, "disagree": 0}, "mean_difference": 0.3, "mean_absolute_difference_as_percent_of_the_mean_size": 5.4, "mean_absolute_difference_in_changes_between_members_as_percent_of_their_mean_size": 57.1}, "RPBE against r²SCAN+rVV10": {"on_each_member's_sign": {"agree": 2, "disagree": 0}, "on_each_pair's_order": {"agree": 1, "disagree": 0}, "mean_difference": 0.845, "mean_absolute_difference_as_percent_of_the_mean_size": 15.2, "mean_absolute_difference_in_changes_between_members_as_percent_of_their_mean_size": 192.9}}}]}